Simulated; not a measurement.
{"formula": "LiSr4Rh3H12", "space_group": "Im-3m", "property": "relaxed structure and formation energy", "method": {"name": "r²SCAN", "program": "dft", "known_error": "On compounds other than oxides and halides in our tests, it missed measured formation enthalpies by 0.06 eV per atom and volumes by 1.6% on average. Its competing phases and elements may have used any of our builds. Put on one zero, their energies agreed within 0.13 meV per atom in nine of ten, but about one magnetic run in fifty ended in another state."}, "notes": ["A learned potential took the relaxation's first steps, and DFT finished it. No distortion of lower symmetry was looked for, except any that an order of spins or orbitals brings, so the crystal may be unstable against one.", "The hull is built from a list of measured and predicted phases of these elements, in the same method. Most of those were relaxed by a learned potential and then loosely by DFT, which in a few left the potential's cell as it was.", "In our tests the cohesive energies of 22 transition metals missed by 0.4 eV per atom on average, and a compound carries its elements' errors in proportion.", "The states at the Fermi level are averaged over about 0.1 eV.", "The formation energy leaves out zero-point energy, which matters with so much hydrogen.", "A label such as H1 counts that element's sites, in the structure's order.", "The formation energy is relative to bcc Li, fcc Sr (ferromagnetic in r²SCAN, unlike the real metal; the moments lower that metal by about 8 meV per Sr atom), fcc Rh and H₂ molecules.", "Our list of phases has no other structure of this formula, so none was compared."], "structure": {"cell": {"a": 7.589}, "sites": [["Li", "2a", 0, 0, 0], ["Sr", "8c", 0.25, 0.25, 0.25], ["Rh", "6b", 0, 0.5, 0.5], ["H", "12d", 0.25, 0, 0.5], ["H", "12e", 0.269, 0, 0]], "relaxed_in": "r²SCAN", "before_relaxation": {"source": "a calculated one from the Alexandria database", "space_group": "Im-3m", "cell": {"a": 7.599}, "sites": [["Li", "2a", 0, 0, 0], ["Sr", "8c", 0.25, 0.25, 0.25], ["Rh", "6b", 0, 0.5, 0.5], ["H", "12d", 0.25, 0, 0.5], ["H", "12e", 0.2669, 0, 0]]}}, "values": {"formation_energy_eV_per_atom": -0.612, "energy_above_hull_meV_per_atom": 19, "cohesive_energy_eV_per_atom": 3.27, "band_gap_eV": 0.0, "states_at_fermi_level_per_eV_per_atom": 0.22, "unenhanced_sommerfeld_coefficient_mJ_per_K2_per_mol_of_atoms": 0.52, "density_g_per_cm3": 5.15, "volume_Å3_per_atom": 10.93, "magnetic_order": "none", "dimensions_of_bonding": 3, "is_polar": false, "nearest_neighbours_Å": {"Rh–H": 1.75, "Li–H": 2.04, "Sr–H": 2.68}, "neighbours": {"Li": "6 H at 2.04 Å [LiH₆ octahedron]", "Sr": "12 H (6 at 2.68 and 6 at 2.69 Å) [SrH₁₂ cuboctahedron]", "Rh": "6 H (2 at 1.75 and 4 at 1.90 Å) [RhH₆ octahedron]", "H1": "2 Rh at 1.90 Å (180° apart) and 4 Sr at 2.68 Å", "H2": "1 Rh at 1.75 Å, 1 Li at 2.04 Å and 4 Sr at 2.69 Å"}, "shortest_distances_of_other_pairs_Å": {"Li–Sr": 3.29, "Sr–Rh": 3.29, "Li–Rh": 3.79, "Sr–Sr": 3.79, "Rh–Rh": 3.79}, "lowest_mixture_of_other_formulas": [{"formula": "Sr4Rh3H12", "space_group": "Im-3m", "share_of_atoms": 0.605, "formation_energy_eV_per_atom": -0.655, "structure_is_by_analogy": true}, {"formula": "Sr2RhH5", "space_group": "I4mm", "share_of_atoms": 0.291, "formation_energy_eV_per_atom": -0.667, "structure_is_from": "the Materials Project"}, {"formula": "Li4RhH4", "space_group": "I4/m", "share_of_atoms": 0.082, "formation_energy_eV_per_atom": -0.456, "structure_is_from": "the Materials Project"}, {"formula": "Li3Rh2", "space_group": "P4_132", "share_of_atoms": 0.023, "formation_energy_eV_per_atom": -0.186, "structure_is_from": "our own calculations"}], "energy_above_that_mixture_meV_per_atom": 19}, "notes_on_the_results": {"notes": ["Through its 6 H, Li shares faces with 8 Sr, and corners with 6 Rh. Through its 12 H, Sr shares faces with 2 Li, 6 Sr and 6 Rh, and corners with 12 Sr. Through its 6 H, Rh shares faces with 8 Sr, and corners with 2 Li and 4 Rh (Rh–H–Rh 180°).", "No lower state came from starting with parallel or opposed spins."]}, "run_times": {"relaxation_and_ground_state": ["The learned potential PET-MAD, first guess at the structure, which DFT may not use (20 atoms): 7 s on 4 vCPUs (AMD EPYC).", "r²SCAN single point, 5 runs (20 atoms): from 9 s (6×6×6 k-mesh, light settings) to 17 s (6×6×6 k-mesh, spin-polarised, light settings) on 4 vCPUs (Intel Xeon), summing to 68 s.", "r²SCAN single point, 3 runs (spin-polarised, light settings): from 5 s (20 atoms, 6×6×6 k-mesh) to 18 s (40 atoms, 108 k-points) on 16 vCPUs, summing to 34 s.", "r²SCAN relaxation (20 atoms, 6×6×6 k-mesh, 4 steps): 7 s on 16 vCPUs (Intel Xeon).", "r²SCAN single point with band energies (20 atoms, 6×6×6 k-mesh, bands at 50 k-points): 6 s on 16 vCPUs (Intel Xeon).", "Together these used 18 vCPU-minutes."]}}